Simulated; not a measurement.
{"formula": "LiIn", "space_group": "Fd-3m", "property": "the elastic constants, and the bulk, shear and Young's moduli", "method": {"name": "small strains, starting from the crystal as relaxed in revPBE", "program": "our DFT code", "run_in": "revPBE", "as_run": ["Our DFT code strained the relaxed crystal, in revPBE."], "in_general": "The cell is strained slightly along each independent direction, its atoms are relaxed, and the elastic constants are read from the stresses, in the ground state's own method and magnetic order. The moduli are Hill's means for a dense polycrystal at 0 K. They say how a perfect crystal gives at first, and nothing of when it yields or breaks. Our DFT code, VASP or ABINIT gives the forces and stresses, and our own scripts fit the constants to them. Outside our DFT code they also relax the atoms, and they correct VASP's stress for its cutoff."}, "notes": ["Our DFT code strained the relaxed crystal, in revPBE."], "caution": "Some of these results are doubtful; see the notes after them.", "values": {"bulk_modulus_in_GPa": 30, "shear_modulus_in_GPa": 8, "Young's_modulus_in_GPa": 22}, "structure": {"origin_choice": 2, "cell": {"a": 6.981}, "sites": [["Li", "8a", 0.125, 0.125, 0.125], ["In", "8b", 0.375, 0.375, 0.375]], "relaxed_in": "revPBE", "starting_structure": "a measured one from the Crystallography Open Database"}, "notes_on_the_results": {"notes": ["Elastic constants in GPa (atoms relaxed under strains of about 2%): C₁₁ = 30.8, C₁₂ = 29.2, C₄₄ = 22.4.", "A polycrystal, by Hill's mean: bulk modulus 29.7 GPa, shear modulus 7.8 GPa, Young's modulus 21.5 GPa, Poisson's ratio 0.38. The crystal is so anisotropic that the mean is only a rough guide, since Reuss's and Voigt's bounds put the shear modulus between 1.9 and 13.7 GPa."]}, "run_times": {"this_calculation": ["Our DFT code, revPBE relaxation in a fixed cell for the elastic constants, 2 runs (4 atoms, 15×15×15 k-mesh, 3 steps): 9 s each on 16 vCPUs (AMD EPYC)."]}}